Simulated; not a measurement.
{"formula": "Ti5In", "space_group": "P-62m", "property": "electric field gradients and quadrupole couplings", "method": {"name": "r²SCAN", "program": "dft", "known_error": "In our tests on 74 crystals, none a known magnet or with a U, 83 quadrupole couplings lay typically 10% from the measured ones, but small ones can be far off, and in four salts with nearly degenerate d orbitals Fe's Mössbauer splittings were mostly 1.6 to 3 times too large."}, "notes": ["The gradients are for atoms at rest. Vzz is the tensor's principal value of largest size. A coupling is the size of eQVzz/h, for the isotope's tabulated quadrupole moment Q (Stone, IAEA, INDC(NDS)-0833, 2021). A site's number counts its element's sites in the structure's order.", "Spin–orbit coupling is left out, which can move the gradients at and beside In. In our tests it moved some heavy elements' by next to nothing, and Bi's in Bi₂Se₃ by over half."], "caution": "Some of these results are doubtful; see the notes after them.", "values": {"sites": {"Ti1": {"Vzz_1e21_V_per_m2": 0.96, "asymmetry": 0.12, "isotope": "49Ti", "quadrupole_coupling_size_MHz": 5.71, "highest_NQR_line_MHz": 1.22}, "Ti2": {"Vzz_1e21_V_per_m2": -1.33, "asymmetry": 0.31, "isotope": "49Ti", "quadrupole_coupling_size_MHz": 7.92, "highest_NQR_line_MHz": 1.68}, "In": {"Vzz_1e21_V_per_m2": 0.87, "asymmetry": 0.06, "Vzz_axis": "along c", "isotope": "115In", "quadrupole_coupling_size_MHz": 16.3, "highest_NQR_line_MHz": 2.71}}}, "structure": {"cell": {"a": 5.105, "c": 4.766}, "sites": [["Ti", "2c", "1/3", "2/3", 0], ["Ti", "3g", 0.3293, 0, 0.5], ["In", "1a", 0, 0, 0]], "relaxed_in": "r²SCAN", "starting_structure": "a calculated one from the Open Quantum Materials Database"}, "ground_state": {"method": "r²SCAN", "program": "dft", "energy_above_hull_meV_per_atom": 53, "magnetic_order": "ferrimagnetic", "kind_of_order_is_decided_in_this_method": false}, "notes_on_the_results": {"notes": ["By Löwdin's projections, In's p orbital along the axis of Vzz holds 1.00 electrons, and the two across it 0.98 each on average. These counts move charge from anions to cations, so they compare only between sites with like neighbours, and to about 0.03 electron. In our tests an imbalance of under 0.2 electron followed the gradient poorly.", "At Ti1 and Ti2, a coarser mesh of k-points may change the gradient by up to a quarter, or by 0.04 × 10²¹ V/m² where it is small.", "The gradients are those of the magnetic state, whose order, uneven filling of the orbitals or slight distortion can give a site a gradient or an asymmetry that the structure's symmetry forbids. Where it makes a site's atoms differ, the largest is given. Vzz runs from −1.33 to −1.20 at Ti2. An NQR line leaves out the hyperfine field of that order, which would split it.", "The remaining notes are on the crystal's structure and ground state.", "Another structure of this formula, one from Alexandria in space group Cmmm, lies 46 meV per atom below the crystal.", "The magnetic order is undecided, since the lowest states are too close to rank with confidence. DFT often gives a metal weak moments that the real one lacks, so this one's may not be real."]}, "run_times": {"this_property": ["r²SCAN single point with electric field gradients, 2 runs (6 atoms, spin-polarised): 71 s (1,792 k-points) and 2.5 min (3,744 k-points) on 16 vCPUs (AMD EPYC).", "r²SCAN single point (6 atoms, 1,100 k-points, spin-polarised): 80 s on 16 vCPUs (AMD EPYC).", "Together these used 81 vCPU-minutes."]}}